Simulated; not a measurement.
{"formula": "CsSrF3", "space_group": "Pm-3m", "property": "band gap under pressure", "method": {"name": "r²SCAN, from cells of slightly less and more volume with the shape and atoms relaxed, at 0 K", "program": "dft", "known_error": "In our tests of r²SCAN on nine mostly stiff crystals without moments, the gap's dE/d ln V was on average 1.0 eV from the measured one and its dE/dP 7 meV per GPa, though a soft crystal's error per GPa can be many times that."}, "notes": ["The remaining notes are on the crystal's structure and ground state.", "The gap of a halide in r²SCAN is typically 25 to 35% too narrow, by our tests."], "values": {"gap_slope_with_pressure_meV_per_GPa": 90.2, "gap_slope_with_log_volume_eV": -4.06, "least_direct_gap_slope_with_log_volume_eV": -4.06, "hydrostatic_bulk_modulus_GPa": 45.0}, "structure": {"cell": {"a": 4.763}, "sites": [["Cs", "1a", 0, 0, 0], ["Sr", "1b", 0.5, 0.5, 0.5], ["F", "3c", 0, 0.5, 0.5]], "relaxed_in": "r²SCAN", "starting_structure": "a calculated one from the Materials Project"}, "ground_state": {"method": "r²SCAN", "program": "dft", "energy_above_hull_meV_per_atom": 18, "band_gap_eV": 7.18, "magnetic_order": "none"}, "notes_on_the_results": {"notes": ["With 2% less and more volume (steps of 0.02 in ln V), and the shape and atoms relaxed, the pressure changes by +0.94 and −0.86 GPa, which is a bulk modulus of 45.0 GPa.", "The r²SCAN gap changes by +80 meV when squeezed and by −82 meV when stretched, so dE/d ln V is −4.06 eV and dE/dP is 90.2 meV per GPa.", "The gap stays direct, so the least direct gap has nearly the same slope."]}, "run_times": {"this_property": ["r²SCAN relaxation in a fixed cell, 3 runs (5 atoms, 500 k-points, 1 step): 6 to 8 s each on 4 vCPUs (AMD EPYC), summing to 21 s.", "r²SCAN single point with band energies, 3 runs (5 atoms, 5×5×5 k-mesh, bands at 19 k-points): 5 to 6 s each on 4 vCPUs (AMD EPYC), summing to 16 s.", "Together these used 2.5 vCPU-minutes."]}}